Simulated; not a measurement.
{"formula": "KMgCoH6", "space_group": "P312", "property": "electric field gradients and quadrupole couplings", "method": {"name": "r²SCAN", "program": "dft", "known_error": "In our tests on 74 crystals, 83 quadrupole couplings of various elements lay typically 10% from the measured ones, and within 25% four times in five, though small ones can be far off."}, "notes": ["The gradients are for atoms at rest. Vzz is the tensor's principal value of largest size. A coupling is the size of eQVzz/h, for the isotope's tabulated quadrupole moment Q (Stone, IAEA, INDC(NDS)-0833, 2021).", "Our tests had no ²H.", "The remaining notes are on the crystal's structure and ground state.", "The gap in r²SCAN is typically 20 to 30% too narrow, by our tests."], "values": {"sites": {"K": {"Vzz_1e21_V_per_m2": -2.5, "asymmetry": 0.0, "isotope": "39K", "quadrupole_coupling_size_MHz": 3.64, "highest_NQR_line_MHz": 1.82}, "Mg": {"Vzz_1e21_V_per_m2": 3.03, "asymmetry": 0.0, "isotope": "25Mg", "quadrupole_coupling_size_MHz": 14.6, "highest_NQR_line_MHz": 4.37}, "Co": {"Vzz_1e21_V_per_m2": 2.19, "asymmetry": 0.0, "Vzz_axis": "along c", "isotope": "59Co", "quadrupole_coupling_size_MHz": 22.2, "highest_NQR_line_MHz": 4.76}, "H": {"Vzz_1e21_V_per_m2": 1.11, "asymmetry": 0.45, "isotope": "2H", "quadrupole_coupling_size_MHz": 0.077, "highest_NQR_line_MHz": 0.066}}}, "structure": {"cell": {"a": 4.62, "c": 5.619}, "sites": [["K", "1a", 0, 0, 0], ["Mg", "1d", "1/3", "2/3", 0.5], ["Co", "1f", "2/3", "1/3", 0.5], ["H", "6l", 0.4053, 0.0714, 0.6669]], "relaxed_in": "r²SCAN", "starting_structure": "a calculated one from the Alexandria database"}, "ground_state": {"method": "r²SCAN", "program": "dft", "energy_above_hull_meV_per_atom": 0, "magnetic_order": "none"}, "notes_on_the_results": {"notes": ["By Löwdin's projections, Co's d orbitals hold 7.97 electrons, and dxy + dx²−y² − (dxz + dyz)/2 − dz² is +0.07, with z along the axis of Vzz. These counts move charge from anions to cations, so they compare only between sites with like neighbours, and to about 0.03 electron. A positive imbalance makes Vzz more positive, but uneven p orbitals, which aren't counted, often outweigh it."]}, "run_times": {"this_property": ["r²SCAN single point with electric field gradients (9 atoms, 448 k-points): 13 s on 4 vCPUs (Intel Xeon).", "r²SCAN single point (9 atoms, 448 k-points): 13 s on 4 vCPUs (Intel Xeon).", "Together these used 1.7 vCPU-minutes."]}}